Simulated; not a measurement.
{"formula": "MgZnTeSe", "space_group": "R3m", "property": "phonon spectrum", "method": {"name": "harmonic phonons by finite displacements in r²SCAN+rVV10", "program": "The DFT code for the forces and phonopy 4.13 for the interpolation, with our own scripts for the force constants and sums", "known_error": "In our tests of r²SCAN on insulators without moments, the highest optical frequency at Γ, without any longitudinal shift, was typically 1.3% from the measured one (91 crystals) and the entropy at 298 K 1.2% (62), with nine in ten within about 6 and 4%, but one soft polar mode was 30% too low."}, "notes": ["The force constants are from frozen waves at 8 distinct wavevectors, on a superlattice that is at least 17 Å across.", "The LO–TO splitting is from Born charges and ε∞ found by perturbation theory with r²SCAN.", "The optical frequencies at Γ are without the shift of the longitudinal modes.", "The sums over the modes are given whether or not the crystal survives to each temperature, and leave out anharmonicity and thermal expansion.", "An instability between the calculated wavevectors could be missed, as could a weak one to a uniform strain.", "The Debye temperature is that of a Debye spectrum with the same mean frequency, and can lie far from the usual one, which rests on the sound waves.", "The dispersion's lines are in the reciprocal axes of the conventional cell, and run from Γ up to the wave that doubles the primitive cell. A point with * is interpolated, which is least sure for the lowest branches, and can make a real mode imaginary. At ζ = 0 the longitudinal modes have their shift for that direction.", "Wavevectors q are in the reciprocal axes of the conventional cell.", "The values leave out spin–orbit coupling.", "The remaining notes are on the crystal's structure and ground state.", "The gap in r²SCAN+rVV10 is typically 20 to 30% too narrow, by our tests.", "With spin–orbit coupling a gap in r²SCAN+rVV10 is usually too narrow, so it needn't be nearer the real one than the gap without."], "structure": {"cell": {"a": 4.263, "c": 20.817}, "sites": [["Mg", "3a", 0, 0, 0], ["Zn", "3a", 0, 0, 0.4881], ["Te", "3a", 0, 0, 0.8654], ["Se", "3a", 0, 0, 0.37]], "relaxed_in": "r²SCAN+rVV10", "starting_structure": "a calculated one, made by putting other elements into a structure from the Materials Project or the Crystallography Open Database and relaxing it with the learned potential PET-OMat"}, "values": {"has_imaginary_modes": false, "highest_frequency_cm-1": 305, "optical_frequencies_at_gamma_cm-1": [50, 50, 146, 180, 180, 202, 254, 276, 276], "highest_longitudinal_frequency_at_gamma_cm-1": 305, "frequencies_at_zone_boundary_cm-1": {"q = (0, 0, 3/2)": [30, 30, 48, 48, 84, 115, 179, 179, 220, 275, 275, 291], "q = (0, 1/2, 1)": [45, 47, 65, 72, 149, 164, 179, 182, 198, 248, 271, 300], "q = (1/2, 0, 1/2)": [52, 75, 75, 84, 139, 149, 178, 181, 203, 248, 270, 293]}, "dispersion_cm-1": {"(ζ, 0, 0)": {"ζ = 0": [0, 0, 0, 50, 50, 146, 180, 193, 202, 254, 276, 305], "ζ = 3/8*": [48, 57, 72, 86, 129, 150, 178, 184, 200, 246, 271, 298], "ζ = 3/4": [47, 53, 65, 78, 110, 128, 177, 185, 206, 252, 272, 302], "ζ = 9/8*": [28, 47, 56, 58, 80, 124, 179, 184, 212, 270, 274, 294], "ζ = 3/2": [45, 47, 65, 72, 149, 164, 179, 182, 198, 248, 271, 300]}, "(ζ, ζ, 0)": {"ζ = 0": [0, 0, 0, 50, 50, 146, 180, 193, 202, 254, 276, 305], "ζ = 1/6*": [39, 59, 78, 81, 108, 141, 180, 187, 199, 245, 275, 299], "ζ = 1/4": [53, 72, 83, 99, 131, 148, 176, 183, 199, 245, 274, 287], "ζ = 1/3*": [61, 68, 78, 108, 139, 153, 173, 184, 198, 245, 274, 282], "ζ = 1/2": [45, 47, 65, 72, 149, 164, 179, 182, 198, 248, 271, 300]}, "(0, 0, ζ)": {"ζ = 0": [0, 0, 0, 50, 50, 146, 180, 180, 215, 276, 276, 293], "ζ = 3/8*": [10, 10, 28, 50, 50, 142, 179, 179, 216, 276, 276, 292], "ζ = 3/4*": [19, 19, 50, 50, 53, 133, 179, 179, 218, 276, 276, 292], "ζ = 9/8*": [26, 26, 49, 49, 74, 122, 179, 179, 220, 275, 275, 291], "ζ = 3/2": [30, 30, 48, 48, 84, 115, 179, 179, 220, 275, 275, 291]}}, "density_of_states": {"bin_width_cm-1": 20, "percent_of_modes": [0, 2, 11, 15, 6, 3, 7, 6, 9, 12, 4, 0, 8, 9, 6, 2]}, "mean_frequency_cm-1": 159, "mean_frequency_by_element_cm-1": {"Mg": 240, "Zn": 143, "Te": 113, "Se": 139}, "debye_temperature_of_the_mean_frequency_K": 304, "widest_gap_cm-1": 24, "branch_groups": [{"branches": 6, "range_cm-1": [0, 164], "kinetic_energy_percent": {"Te": 36, "Se": 36, "Zn": 20}}, {"branches": 3, "range_cm-1": [173, 220], "kinetic_energy_percent": {"Zn": 60, "Te": 25, "Se": 14}}, {"branches": 3, "range_cm-1": [244, 305], "kinetic_energy_percent": {"Mg": 82, "Se": 14}}], "zero_point_energy_meV_per_atom": 29.5, "vibrational_free_energy_meV_per_atom": {"50 K": 29, "100 K": 23, "200 K": 1, "298 K": -31, "600 K": -175, "1000 K": -426}, "vibrational_entropy_J_per_K_mol_atoms": {"50 K": 5.4, "100 K": 14.0, "200 K": 27.5, "298 K": 36.6, "600 K": 53.5, "1000 K": 66.1}, "isochoric_heat_capacity_J_per_K_mol_atoms": {"50 K": 8.7, "100 K": 16.3, "200 K": 21.9, "298 K": 23.5, "600 K": 24.6, "1000 K": 24.8}, "isochoric_specific_heat_at_298_K_J_per_g_K": 0.317, "mean_on_site_force_constant_N_per_m": {"Mg": 90, "Zn": 93, "Te": 121, "Se": 115}, "rms_displacement_along_one_axis_at_298_K_Å": {"Mg": 0.125, "Zn": 0.126, "Te": 0.11, "Se": 0.114}, "rms_displacement_along_one_axis_at_0_K_Å": {"Mg": 0.061, "Zn": 0.05, "Te": 0.04, "Se": 0.046}, "rms_displacement_by_axis_at_298_K_Å": {"Mg": {"c": 0.127, "perpendicular to c": 0.125}, "Zn": {"c": 0.128, "perpendicular to c": 0.124}, "Te": {"c": 0.111, "perpendicular to c": 0.109}, "Se": {"c": 0.114, "perpendicular to c": 0.114}}}, "ground_state": {"method": "r²SCAN+rVV10", "program": "dft", "energy_above_hull_meV_per_atom": 38, "magnetic_order": "none"}, "notes_on_the_results": {"notes": ["The zone's boundary is listed only where a wave doubles the cell. The softest mode there has 55% of its kinetic energy on Te, 32% on Zn and 10% on Se, and moves the atoms mostly perpendicular to c."]}, "run_times": {"this_property": ["r²SCAN+rVV10 single point, 9 runs (4 atoms, 256 k-points): 12 to 22 s each on 4 vCPUs (AMD EPYC), summing to 2.7 min.", "r²SCAN+rVV10 single point, 48 runs: from 8 s (8 atoms, 128 k-points) to 86 s (16 atoms, 64 k-points) on 16 vCPUs, summing to 16 min.", "r²SCAN DFPT permittivity and Born charges with their ground state (4 atoms, 196 k-points, further k-points of its own for the field's response): 57 s on 4 vCPUs (Intel Xeon Platinum 8488C).", "phonopy, phonon spectrum and thermal properties from given force constants (4 atoms): 2 s on 4 vCPUs (AMD EPYC).", "phonopy, phonon density of states from given force constants (4 atoms): 2 s on 4 vCPUs (AMD EPYC).", "phonopy, phonon dispersion from given force constants (4 atoms): 2 s on 4 vCPUs (AMD EPYC).", "Together these used 4.4 vCPU-hours."]}}